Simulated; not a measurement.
{"formula": "UO2Br", "space_group": "Cmcm", "property": "refractive index and optical absorption", "method": {"name": "r²SCAN+rVV10 by independent particles, moved to HSE06's gap, without excitons, local fields, phonons or spin–orbit coupling", "program": "dft", "known_error": "We have no test on magnets, and in our tests on 54 other crystals with direct gaps over 1.2 eV, it missed the refractive index measured below the gap by 3% on average."}, "notes": ["Spin–orbit coupling, which is left out, splits a partly filled f shell, and may change the gap and this spectrum markedly.", "The onsets share the error of HSE06's gap. We have no test on such magnets, and in our tests on four magnetic dioxides of actinides HSE06 missed the measured gap by 0.3 eV on average.", "The remaining notes are on the crystal's structure and ground state.", "A partly filled 5f shell has several states in r²SCAN, and a calculation can end in one that is up to 0.1 eV per atom above the lowest, with another gap and another ranking of the magnetic orders.", "The ground state's moments on uranium are the spins alone, without the orbital moments that spin–orbit coupling brings. The real moments on uranium, and their order, may be quite different, or they may vanish.", "r²SCAN puts the filled 5f levels of uranium too high and the empty ones too low, so the real gap may be much wider than r²SCAN's, as it was by 1.5 to 2 eV in our tests of three dioxides.", "With spin–orbit coupling a gap in r²SCAN+rVV10 is usually too narrow, so it needn't be nearer the real one than the gap without.", "r²SCAN+rVV10 can choose the wrong magnetic order, or give one to a crystal that really has none."], "caution": "Some of these results are doubtful; see the notes after them.", "values": {"refractive_index_at_long_wavelengths": 2.1, "electronic_permittivity": 4.42, "refractive_index_at_589_nm": 2.18, "refractive_index_at_589_nm_by_polarisation": {"along a": 2.09, "along b": 2.16, "along c": 2.29}, "birefringence_at_long_wavelengths": 0.143, "birefringence_at_589_nm": 0.195, "abbe_number": 17, "onset_of_direct_absorption_at_1_per_μm_eV": 3.22, "onset_above_band_gap_eV": 0.25, "onset_of_direct_absorption_at_10_per_μm_eV": 4.09, "direct_absorption_at_589_nm_per_μm": 0, "efficiency_of_an_ideal_solar_cell_0.5_μm_thick_by_direct_absorption_percent": 3.2}, "structure": {"cell": {"a": 4.114, "b": 20.158, "c": 4.001}, "sites": [["U", "4c", 0, 0.078, 0.25], ["O", "4c", 0, 0.5778, 0.25], ["O", "4c", 0, 0.9641, 0.25], ["Br", "4c", 0, 0.8143, 0.25]], "relaxed_in": "r²SCAN+rVV10", "starting_structure": "a measured one from the Crystallography Open Database"}, "ground_state": {"method": "r²SCAN+rVV10", "program": "dft", "energy_above_hull_meV_per_atom": 0, "magnetic_order": "antiferromagnetic"}, "notes_on_the_results": {"notes": ["Every transition is moved up by 1.95 eV, which makes the least direct gap 2.97 eV, as in HSE06. That is also its band gap.", "The transition across r²SCAN+rVV10's least direct gap is forbidden or nearly so: its Kane energy 2|p|²/m is under 0.01 eV. No transition at that point up to 3.0 eV higher has a mean Kane energy of 1 eV.", "Some polarisation reaches 1 per μm at 2.99 eV, and at 3.32 eV all of them do, a spread of 0.33 eV. By axis, it is first reached at 2.99 eV along a, 3.23 eV along b and 3.22 eV along c. In between, the strongest absorption falls back to 0.15 per μm, at 3.16 eV.", "Up to 10 eV, the mean ε₂, smoothed, has peaks of 4.1 at 6.1 eV and 3.7 at 8.6 eV.", "Sunlight (AM1.5G) offers 2.0 mA/cm² above the band gap of 2.97 eV, of which a film 500 nm thick on a mirror, with no reflection at its front, absorbs 1.3. With only the radiative loss of a perfect absorber with that gap, a film's efficiency would be 3.2%. That is as uncertain as the absorption near the edge.", "The shift exceeds the gap that it corrects, so the strength of the absorption near the edge is uncertain. Where that absorption is strong, the index is uncertain too, even at long wavelengths. In a magnet one shift for all transitions is crude, and those within an ion's own shell, which colour many such crystals, are missing. Its magnetic order, with its orbitals, has less symmetry than the given structure, and so adds to any difference between polarisations. Domains, or warmth, would average that part out. Local fields would lower the index and the absorption most for light polarised perpendicular to its layers. In our tests on four layered semiconductors, that index less the one within the layers was 0.2 to 0.6 too high, so a large birefringence may be half the real one, and a small one many times too small or of the wrong sign. With uranium, spin–orbit coupling could lower the edge by as much as 1.2 eV. If p, d or f levels of uranium form a band edge, spin–orbit coupling mixes them, which can brighten a weak or forbidden transition, though not one that parity forbids, and can shrink the spread between polarisations. r²SCAN+rVV10 misplaces the f levels of uranium, so the transitions from or to them are unreliable.", "The order of its spins splits polarisations that the given structure makes alike, so the spread of the onsets is unsure, and the birefringence may owe something to that order.", "The remaining notes are on the crystal's structure and ground state.", "In its magnetic order, a distortion shifts atoms by up to 0.06 Å, which is averaged out in the structure that is given."]}, "run_times": {"this_property": ["HSE06 single point with band energies, 2 runs (16 atoms, 24 k-points, bands at 6 k-points, spin-polarised): 6.8 to 7.8 min each on 16 vCPUs (AMD EPYC).", "PBEsol+U single point, 2 runs (16 atoms, 8 k-points, spin-polarised): 16 to 39 s each on 4 vCPUs (AMD EPYC).", "PBEsol+U search for the lowest filling of the orbitals (16 atoms, 8 k-points, spin-polarised, light settings): 53 s on 4 vCPUs (AMD EPYC).", "r²SCAN+rVV10 single point with independent-particle optics, 2 runs (16 atoms, 120 k-points, spin-polarised): 54 s (1 k-point for the optics, 71 empty bands) and 16 min (112 empty bands) on 16 vCPUs (AMD EPYC).", "Together these used 8.5 vCPU-hours."]}}